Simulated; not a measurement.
{"material": "amorphous C₄₂B₃₃H₂₅ at 2.004 g/cm³", "nominal_atomic_percent": {"B": 33.0, "C": 42.0, "H": 25.0}, "how_its_cells_were_made": "Learned potentials (NEPs) cooled 6 melts of about 121 atoms (starting temperature 3400 to 4000 K) at 7.5 to 560 K/ps, at the stated density. Of several coolings of each, the amorphous one of lowest energy was annealed by the learned potential PET-MAD. The amorphous ones were 6 from NEP89. VASP, in r²SCAN+rVV10 without spin, then relaxed each glass's atoms at 0 K. Springs hindered gas molecules from forming while it was hot. The density is an input. So fast a quench leaves far more dangling bonds than a real film has, and the composition may really crystallise or unmix.", "cells": 6, "density": {"method": "It's an input.", "g_per_cm3": 2.0}, "pressure": {"method": "The static pressure at that density, in r²SCAN+rVV10 by our DFT code.", "known_error": "It was within 1.5 GPa of VASP's in 19 films. It depends on the quench, and isn't a prediction of a deposited film's stress.", "gpa": 2.8}, "thermal_conductivity": {"method": "Calculated by the harmonic theory of Allen and Feldman, in r²SCAN+rVV10 without spin, by our plane-wave PAW DFT code. That relaxed each cell's atoms again at its volume, to 0.003 eV/Å, and found its force constants by perturbation theory, at 500 eV and the k-point (¼, ¼, ¼). They were interpolated to 4×4×4 wavevectors. The long-ranged forces of the Born charges are left out in every cell, and the levels there are smeared by 0.05 eV. A mode's diffusivity sums its couplings to the others by the heat flux, and we gave that sum's delta function a Gaussian's standard deviation of 2.3 to 2.4 meV, which is four spacings of the lower half of the modes. The modes have Bose–Einstein statistics, and the structure is frozen at every temperature. Anharmonicity, the long free paths of sound waves, any electrons' heat and a film's interfaces are left out.", "known_error": "It failed its check, and can read far too low. For 17 films of silicon nitride, silicon and carbon at room temperature, it gave a median 0.7 of the measured value, and 0.4 to 1.0 for eight in ten. It told them apart no better than one constant does. Hydrogenated silicon came out at a third of the measured value, and a bulk diamond-like carbon at under a tenth. Three carbon films read 0.8 to 1.5 at room temperature, and 0.4 to 0.9 at 100 K.", "numerical_tests": "In tests on ten networks' cells, more k-points moved the value at 300 K by 1% or less, and the Born charges' forces by up to 3%. Twice the atoms raised silicon's by 11%. VASP's force constants, with our own sum, agreed within about 1% in one cell.", "cautions": ["Some of these results are doubtful; see the notes after them."], "at_300_k_w_per_m_k": 1.28, "its_standard_error_over_the_cells": 0.04, "by_cell_at_300_k_w_per_m_k": {"1": 1.34, "2": 1.27, "3": 1.38, "4": 1.14, "5": 1.21, "6": 1.31}, "thermal_diffusivity_at_300_k_mm2_per_s": 0.603, "by_temperature_w_per_m_k": {"100 K": 0.389, "150 K": 0.659, "200 K": 0.904, "250 K": 1.11, "300 K": 1.28, "400 K": 1.51, "500 K": 1.67, "600 K": 1.77}, "notes_on_the_results": {"cautions": ["In every cell, halving or doubling the Gaussian changes the value at 100 K by 14 to 21%.", "Cell 4: Its response to a field was very uneven, or off by over 10% by the program's estimate, so it was run again without the field."]}}, "minimum_thermal_conductivity": {"method": "Cahill and Pohl's formula, for comparison, with the speeds of sound from Voigt's averages of VASP's r²SCAN+rVV10 elastic constants. For those a learned potential proposed how the ions follow a strain.", "known_error": "For 17 films, the value at 300 K was a median 0.75 of the measured one, and 0.55 to 1.5 for eight in ten. It told them apart no better than one constant does.", "longitudinal_and_transverse_speeds_km_per_s": [10.7, 6.09], "at_300_k_w_per_m_k": 1.9, "at_high_temperature_w_per_m_k": 3.4}, "thermodynamics": {"method": "Our harmonic sums over the same r²SCAN+rVV10 modes of our DFT code, at constant volume.", "known_error": "They weren't checked against measurements. They leave out anharmonicity, expansion, the glass transition and the configurational entropy.", "heat_capacity_j_per_g_k": {"100 K": 0.192, "150 K": 0.394, "200 K": 0.617, "250 K": 0.842, "300 K": 1.06, "400 K": 1.42, "500 K": 1.7, "600 K": 1.91}, "vibrational_entropy_at_300_k_j_per_k_and_mole_of_atoms": 6.02, "zero_point_energy_mev_per_atom": 180.0}, "vibrations": {"method": "Our sums over the same harmonic r²SCAN+rVV10 modes and Allen–Feldman diffusivities of our DFT code, with the cells pooled. A participation ratio is 1 where all atoms share a mode's energy equally.", "known_error": "They weren't checked against measurements. In four cells of various glasses, VASP's wavenumbers agreed within about 5 cm⁻¹ (root mean square). So small a cell describes the lowest band poorly, and overstates a localised mode's participation ratio.", "columns": ["per cent of the modes", "their mean diffusivity in mm²/s", "per cent of the conductivity at 300 K", "their mean participation ratio at Γ"], "by_wavenumber_per_cm": {"0 to 200": [4.1, 1.328, 23.1, 0.34], "200 to 400": [12.3, 0.721, 32.9, 0.41], "400 to 600": [15.5, 0.593, 25.8, 0.41], "600 to 800": [14.9, 0.422, 12.1, 0.39], "800 to 1000": [15.0, 0.254, 4.4, 0.32], "1000 to 1200": [16.3, 0.145, 1.6, 0.26], "1200 to 1400": [10.4, 0.051, 0.2, 0.12], "1400 to 1600": [3.1, 0.01, 0.0, 0.03], "1600 to 1800": [0.1, 0.0, 0.0, 0.02], "1800 to 2000": [0.2, 0.0, 0.0, 0.01], "2400 to 2600": [0.5, 0.0, 0.0, 0.01], "2600 to 2800": [0.4, 0.0, 0.0, 0.01], "2800 to 3000": [2.7, 0.001, 0.0, 0.01], "3000 to 3200": [4.1, 0.002, 0.0, 0.01], "3200 to 3400": [0.4, 0.0, 0.0, 0.01]}}, "run_times": ["r²SCAN+rVV10 relaxation, perturbation theory and Allen–Feldman sums in our DFT code, 6 runs (120 to 121 atoms): 250 to 493 s each on 16 vCPUs (AMD EPYC).", "r²SCAN+rVV10 relaxation, perturbation theory with a field and Allen–Feldman sums in our DFT code (121 atoms): 522 s on 16 vCPUs (AMD EPYC)."]}